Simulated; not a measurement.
{"formula": "Cu2MgSnTe4", "space_group": "I-4", "property": "point defect", "of": {"defect": "Mg on Sn's site"}, "method": {"name": "r²SCAN+rVV10 supercell at one k-point, searched from several starting structures in PBEsol, corrected for its size, and set against HSE06's band edges", "program": "VASP 6.6.1, with our DFT code for the band edges and the permittivity, and pydefect 0.10.1 for the correction"}, "notes": ["Charges from 0 to −2 were calculated, in a supercell of 48 atoms whose images lie 11.6 Å apart. There, at one mean-value k-point, away from Γ, VASP relaxed eight defect structures with PBEsol, and then, with r²SCAN+rVV10, the best at each charge that the defect held. A relaxation stops, often at its first step in the second functional, once it is predicted to gain under 4 meV more in the first or 8 meV in the second, and that gain is counted. One that runs out of steps may have up to 50 meV left. The size correction (after Kumagai and Oba) uses a static permittivity of 11.8 to 12.0 by axis, from our DFT code's perturbation theory with r²SCAN. That functional gives this crystal a direct gap of only 0.30 eV, so the permittivity is a rough one, from a coarse k-mesh that avoids the points of high symmetry.", "Only the nearest neighbours are listed, so longer bonds may be left out.", "The remaining notes are on the crystal's structure and ground state.", "The ground state's two gaps alone don't show whether spin–orbit coupling has inverted the bands.", "r²SCAN+rVV10 puts Cu's and Ag's filled d levels too high, so such a compound's gap is typically 0.6 to 1.1 eV too narrow, and can close.", "With spin–orbit coupling a gap in r²SCAN+rVV10 is usually too narrow, unless the bands are inverted, so it needn't be nearer the real one than the gap without."], "caution": "Some of these results are doubtful; see the notes after them.", "structure": {"cell": {"a": 6.178, "c": 12.358}, "sites": [["Cu", "2a", 0, 0, 0], ["Cu", "2c", 0, 0.5, 0.25], ["Mg", "2b", 0, 0, 0.5], ["Sn", "2d", 0, 0.5, 0.75], ["Te", "8g", 0.2196, 0.2509, 0.1233]], "relaxed_in": "r²SCAN+rVV10", "starting_structure": "a calculated one from the Open Quantum Materials Database"}, "values": {"host_band_gap_eV": 0.71, "stable_charges": [0, -1, -2], "further_charges_may_be_stable": true, "transition_levels": [{"charges": "0/-1", "above_valence_band_eV": null, "below_conduction_band_eV": null}, {"charges": "-1/-2", "above_valence_band_eV": 0.19, "below_conduction_band_eV": 0.52}], "formation_energy_with_fermi_level_at_valence_band_top_eV": {"0": null, "-1": 1.62, "-2": 1.82}, "formation_energy_with_fermi_level_in_mid_gap_eV": 1.1, "growth_for_these_energies": {"favours_the_defect": "most", "chemical_potentials_from_elements_at_0_K_eV": {"Mg": -1.97, "Sn": -0.48}, "in_equilibrium_with": ["the phases into which the crystal would decompose, in its place", "solid MgTe from the Materials Project", "solid SnTe from the Materials Project"]}, "unpaired_electrons": {"-1": 1, "-2": 0}}, "ground_state": {"method": "r²SCAN+rVV10", "program": "our DFT code", "energy_above_hull_meV_per_atom": 30, "magnetic_order": "none"}, "notes_on_the_results": {"notes": ["Aligned by the mean electrostatic potential, HSE06's valence-band top lies 0.41 eV below r²SCAN+rVV10's, and its conduction-band bottom 0.09 eV above r²SCAN+rVV10's, whose gap is 0.21 eV with the supercell's settings. These values leave out spin–orbit coupling, which narrows the ground state's gap by 0.15 eV. Unless it is said below, a deep level stays put while those edges move, so its depth changes by that edge's shift.", "The level (0/−1) isn't given: a further hole may well be held like the one before it, but this method can't show how deeply. It isn't known whether the defect can turn positive. At a charge of −1 the hole has a wide orbital made of the band's own states, so that hole's energy is counted from the valence-band top, and moves with it from r²SCAN to HSE06.", "At a charge of −2, it has 4 Te at 2.76 Å, where Sn had 4 Te at 2.80 Å. At a charge of −1, with one unpaired electron, it has 4 Te at 2.77 Å, where Sn had 4 Te at 2.80 Å.", "These energies put the crystal 30 meV per atom above its competing phases of other formulas, so it is taken as level with them, which narrows the chemical potentials' range or fixes them.", "The following capture's numbers are only for information, and aren't settled, since a carrier has a wide orbital, which so small a cell confines. At a charge of −1 the defect can capture an electron from the conduction-band bottom, which frees 0.52 eV. The atoms then move, by 0.7 amu^½ Å in mass-weighted distance, and give 0.04 eV to phonons, so the emission peaks at 0.48 eV. Of that relaxation, 0.02 eV is the correction for the cell's size, mostly for the ions' polarisation beyond it. The motion and its forces are only those within the cell. They relax too little within the cell for the phonons' energy to be told from noise, but by a classical estimate the band is 0.11 eV wide at half its height at 300 K. As it came, that energy is 22 meV, for a Huang–Rhys factor of 2.0, which is only for information. The two states' parabolas cross 1.3 eV up, which is the classical barrier to capture without light. Any error in HSE06's gap passes into these energies.", "These further numbers aren't settled. By r²SCAN+rVV10's own states, at 0, −1 and −2, (0/−1) lies 0.11 eV inside the valence band. A carrier in a wide orbital is counted from its band edge there, and moves with it from r²SCAN to HSE06. The energy of so spread a hole depends on the cell. At its one k-point, the perfect crystal's highest filled level lies 0.30 eV below the valence-band top.", "These numbers aren't settled, and are only for information. With the Fermi level at the valence-band top, the formation energy came out at 1.58 eV or less at a charge of 0. A bound isn't a run's energy, but that of the next charge with a weakly bound carrier added."], "on_the_method": {"known_error": "This sort of defect wasn't checked systematically, but donors' levels deeper than 0.1 eV were 0.4 eV from measured ones on average, and anion vacancies' 0.6 eV; formation energies were 0.5 eV off for Schottky and Frenkel pairs, nearly all in halides, and a like calculation of neutral oxygen vacancies was 0.8 eV off."}}, "run_times": {"this_property": ["Our DFT code, r²SCAN single point, 2 runs (8 atoms): 8 s (36 k-points) and 13 s (144 k-points) on 4 vCPUs (AMD EPYC).", "Our DFT code, r²SCAN single point with band energies, 3 runs (8 atoms, 5×5×5 k-mesh): from 11 s (bands at 3 k-points) to 29 s (bands at 80 k-points) on 4 vCPUs (AMD EPYC), summing to 53 s.", "Our DFT code, HSE06 single point with band energies, 2 runs (8 atoms, 75 k-points): 70 s (bands at 3 k-points) and 91 s (bands at 2 k-points) on 16 vCPUs.", "Our DFT code, HSE06 single point (8 atoms, 75 k-points): 54 s on 16 vCPUs (Intel Xeon).", "Our DFT code, r²SCAN single point with band energies (8 atoms, 75 k-points, bands at 4 k-points): 14 s on 4 vCPUs (Intel Xeon).", "Our DFT code, r²SCAN DFPT permittivity and Born charges with their ground state (8 atoms, 32 k-points): 14 min on 4 vCPUs (Intel Xeon).", "Our DFT code, r²SCAN DFPT Γ-point phonons with their ground state (8 atoms, 32 k-points): 14 min on 16 vCPUs (Intel Xeon).", "pydefect, finite-size charge corrections, 9 runs: 2 to 3 s each on 4 vCPUs, summing to 20 s.", "Its runs, timed or not, include those on the perfect crystal, and any on an element, but not those behind its hull of competing phases."]}}